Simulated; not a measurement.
{"formula": "SrCu2BS4", "space_group": "I-42m", "property": "relaxed structure and formation energy", "method": {"name": "r²SCAN", "program": "dft", "known_error": "On compounds other than oxides and halides in our tests, it missed measured formation enthalpies by 0.06 eV per atom and volumes by 1.6% on average. Its competing phases and elements may have used any of our builds. Put on one zero, their energies agreed within 0.13 meV per atom in nine of ten, but about one magnetic run in fifty ended in another state."}, "notes": ["A learned potential took the relaxation's first steps, and DFT finished it. No distortion of lower symmetry was looked for, except any that an order of spins or orbitals brings, so the crystal may be unstable against one.", "The hull is built from a list of measured and predicted phases of these elements, in the same method. Most of those were relaxed by a learned potential and then loosely by DFT, which in a few left the potential's cell as it was.", "In our tests the cohesive energies of 22 transition metals missed by 0.4 eV per atom on average, and a compound carries its elements' errors in proportion.", "The states at the Fermi level are averaged over about 0.1 eV.", "Our list of phases has no other structure of this formula, so none was compared."], "caution": "Some of these results are doubtful; see the notes after them.", "structure": {"cell": {"a": 6.08, "c": 7.583}, "sites": [["Sr", "2a", 0, 0, 0], ["Cu", "4d", 0, 0.5, 0.25], ["B", "2b", 0, 0, 0.5], ["S", "8i", 0.1835, 0.1835, 0.3545]], "relaxed_in": "r²SCAN", "before_relaxation": {"source": "a calculated one from the Alexandria database", "space_group": "I-42m", "cell": {"a": 6.1, "c": 7.647}, "sites": [["Sr", "2a", 0, 0, 0], ["Cu", "4d", 0, 0.5, 0.25], ["B", "2b", 0, 0, 0.5], ["S", "8i", 0.1827, 0.1827, 0.3553]]}}, "values": {"formation_energy_eV_per_atom": -0.906, "energy_above_hull_meV_per_atom": 25, "cohesive_energy_eV_per_atom": 4.35, "band_gap_eV": 0.0, "states_at_fermi_level_per_eV_per_atom": 0.45, "unenhanced_sommerfeld_coefficient_mJ_per_K2_per_mol_of_atoms": 1.05, "density_g_per_cm3": 4.19, "volume_Å3_per_atom": 17.52, "magnetic_order": "ferromagnetic", "kind_of_order_is_decided_in_this_method": false, "net_moment_μB_per_formula_unit": 0.41, "dimensions_of_bonding": 3, "is_polar": false, "nearest_neighbours_Å": {"B–S": 1.93, "Cu–S": 2.36, "Sr–S": 2.94}, "neighbours": {"Sr": "8 S (4 at 2.94 and 4 at 3.12 Å) [SrS₈ triangular dodecahedron]", "Cu": "4 S at 2.36 Å [CuS₄, with angles of 96 and 141°]", "B": "4 S at 1.93 Å", "S": "1 B at 1.93 Å, 2 Cu at 2.36 Å and 2 Sr at 2.94 and 3.12 Å"}, "shortest_distances_of_other_pairs_Å": {"Sr–Cu": 3.58, "Cu–Cu": 3.79}, "lowest_mixture_of_other_formulas": [{"formula": "Cu3BS4", "space_group": "I-42m", "share_of_atoms": 0.6, "formation_energy_eV_per_atom": -0.401, "structure_is_from": "Alexandria"}, {"formula": "Sr3B2S6", "space_group": "C2/c", "share_of_atoms": 0.275, "formation_energy_eV_per_atom": -1.614, "structure_is_from": "the Materials Project"}, {"formula": "SrS", "space_group": "Fm-3m", "share_of_atoms": 0.1, "formation_energy_eV_per_atom": -2.464, "structure_is_from": "the Materials Project"}, {"formula": "Cu", "share_of_atoms": 0.025}], "energy_above_that_mixture_meV_per_atom": 25}, "notes_on_the_results": {"notes": ["Its moments are too faint for the states to be ranked, so the kind of order isn't decided.", "Through its 8 S, Sr shares edges with 8 Cu and 2 B, and corners with 8 Sr and 4 B. Through its 4 S, Cu shares edges with 4 Sr, and corners with 4 Cu (Cu–S–Cu 131°) and 4 B. Through its 4 S, B shares edges with 2 Sr, and corners with 4 Sr and 8 Cu.", "The formation energy is relative to fcc Sr (ferromagnetic in r²SCAN, unlike the real metal; the moments lower that metal by about 8 meV per Sr atom), fcc Cu, α-rhombohedral B and orthorhombic S₈.", "DFT often gives a metal weak moments that the real one lacks, so this one's may not be real."]}, "run_times": {"relaxation_and_ground_state": ["The learned potential PET-MAD, first guess at the structure, which DFT may not use (8 atoms): 12 s on 4 vCPUs (AMD EPYC).", "r²SCAN single point, 9 runs: from 10 s (8 atoms, 6×6×6 k-mesh, light settings) to 55 s (8 atoms, 9×9×9 k-mesh, spin-polarised) on 4 vCPUs (AMD EPYC), summing to 3.1 min.", "r²SCAN single point, 2 runs (16 atoms, 108 k-points, spin-polarised, light settings): 10 to 13 s each on 16 vCPUs (AMD EPYC).", "r²SCAN relaxation (8 atoms, 7×7×7 k-mesh, spin-polarised, 5 steps): 15 s on 16 vCPUs (AMD EPYC).", "r²SCAN single point with band energies (8 atoms, 9×9×9 k-mesh, bands at 150 k-points, spin-polarised): 25 s on 16 vCPUs (AMD EPYC).", "Together these used 30 vCPU-minutes."]}}